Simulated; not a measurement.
{"formula": "InAl3P4", "space_group": "P-43m", "property": "point defect", "of": {"defect": "interstitial P"}, "method": {"name": "HSE06 supercell at one k-point, with the atoms relaxed from where r²SCAN left them after a search in PBEsol, and corrected for its size, with r²SCAN's changes of energy in a larger supercell of 96 atoms", "program": "VASP 6.6.1, with our DFT code for the band gap and the permittivities, and pydefect 0.10.1 for the correction", "known_error": "This sort of defect wasn't checked systematically, but donors' levels deeper than 0.1 eV were 0.3 eV from measured ones on average, and anion vacancies' 0.5 eV; those tests had no larger supercell and no relaxation in the hybrid."}, "notes": ["Each charge's spin was chosen in PBEsol, at a k-point that splits degenerate levels, so a higher one may be the true one. Only its likeliest places were calculated, so a lower one may have been missed. Only the nearest neighbours are listed, so longer bonds may be left out.", "The remaining notes are on the crystal's structure and ground state.", "The gap in r²SCAN is typically 20 to 30% too narrow, by our tests."], "caution": "Some of these results are doubtful; see the notes after them.", "structure": {"cell": {"a": 5.58}, "sites": [["In", "1a", 0, 0, 0], ["Al", "3c", 0, 0.5, 0.5], ["P", "4e", 0.261, 0.261, 0.261]], "relaxed_in": "r²SCAN", "starting_structure": "an ordered model of a disordered alloy, made by putting other elements into a structure from the Materials Project or the Crystallography Open Database and relaxing it with the learned potential PET-OMat"}, "values": {"host_band_gap_eV": 2.41, "stable_charges": [3, 1, -1], "further_charges_may_be_stable": true, "transition_levels": [{"charges": "+3/+1", "above_valence_band_eV": 0.0, "below_conduction_band_eV": 2.41}, {"charges": "+1/-1", "above_valence_band_eV": 1.62, "below_conduction_band_eV": 0.79}]}, "ground_state": {"method": "r²SCAN", "program": "our DFT code", "energy_above_hull_meV_per_atom": 12, "magnetic_order": "none"}, "notes_on_the_results": {"notes": ["Charges from +3 to −3 were calculated, in a supercell of 48 atoms whose images lie 9.7 Å apart. There, at one mean-value k-point, away from Γ, VASP relaxed 38 defect structures with PBEsol, and then, with r²SCAN, the best at each charge that the defect held. A relaxation stops, often at its first step in the second functional, once it is predicted to gain under 4 meV more in the first or 8 meV in the second, and that gain is counted. One that runs out of steps may have up to 50 meV left. The size correction (after Kumagai and Oba) uses a static permittivity of 10.2.", "VASP then relaxed the perfect cell and seven of the defect's structures in HSE06, on the same lattice. The perfect cell's atoms moved by up to 0.01 Å, which gained 0.00 eV, and the defect's structures were given the same moves beforehand. The valence-band top is the perfect cell's highest level, moved by r²SCAN's step from its k-point to the true top, and the gap of 2.4 eV is HSE06's by our DFT code.", "With r²SCAN, VASP also relaxed the states that are stable or nearly so in a larger supercell, of 96 atoms whose images lie 13.7 Å apart, and corrected them likewise. That changed their energies by −0.07 eV at +3, +0.03 eV at +2, +0.04 eV at +1, +0.01 eV at 0 and −0.02 eV at −1. HSE06 wasn't run in that cell, and its energies at those charges are given the same changes.", "As the Fermi level rises through the gap, the defect's charge goes from +3 to +1, then −1. (+3/+1) lies 0.00 eV above the valence-band top and 2.41 eV below the conduction-band bottom. It takes more than one electron at once (negative U), and there the charge +2 lies 0.14 eV higher. (+1/−1) lies 1.62 eV above the valence-band top and 0.79 eV below the conduction-band bottom. It takes more than one electron at once, but there the charge 0 lies 0.09 eV higher, so near that a negative U isn't shown.", "Counting from the valence-band top, the study from r²SCAN's energies, in the same gap, has (+3/+1) at 0.02 eV; (+1/−1) at 1.57 eV.", "At a charge of −1, it has 1 P at 2.20 Å, 2 Al at 2.25 to 2.42 Å and 1 In at 2.59 Å, and one P atom has moved 1.2 Å away from it. At a charge of +1, it has 2 P at 2.19 Å and 1 Al at 2.25 Å, and one Al atom has moved 1.0 Å away from it. At a charge of +3, it has 4 P at 2.28 Å.", "The defect's own relaxation in HSE06 gained 0.01 eV at +3, 0.02 eV at +2, 0.01 eV at +1, 0.01 eV at 0, 0.01 eV at −1, 0.01 eV at −2 and 0.01 eV at −3.", "The following capture's numbers are only for information, and aren't settled, since one of its two states isn't counted as stable. At a charge of −1 the defect can capture a hole from the valence-band top, which frees 1.53 eV. The atoms then move, by 1.6 amu^½ Å in mass-weighted distance, and give 0.25 eV to phonons, so the emission peaks at 1.29 eV. Of that relaxation, 0.06 eV is the correction for the cell's size, mostly for the ions' polarisation beyond it. The motion and its forces are only those within the cell. By the forces that set off that motion, the phonons' mean energy is 42 meV, and so the Huang–Rhys factor is 5.9. That makes the band 0.24 eV wide at half its height in the cold, and 0.29 eV at 300 K. The two states' parabolas cross 1.7 eV up, which is the classical barrier to capture without light. Any error in HSE06's gap passes into these energies. This capture is at the level (0/−1), 1.53 eV above the valence-band top and 0.88 eV below the conduction-band bottom. That isn't among the levels above, since the state at a charge of 0 misses being stable by 0.09 eV where it comes nearest. In that state, with one unpaired electron and 70% of the atoms' spin on two P, it has 1 P at 2.11 Å and 2 Al at 2.28 to 2.48 Å, and one P atom has moved 1.1 Å away from it.", "That near the valence-band top, and at so high a charge, (+3/+1) may not lie in the gap at all, given the error of the correction for the cell's size.", "HSE06 often makes so wide a gap too narrow, by a few tenths of an eV or, in the widest, by over 2 eV, so levels may lie further from one edge or both than is given, and one just inside the true gap may be missed."]}, "run_times": {"this_property": ["Our DFT code, r²SCAN single point (8 atoms, 54 k-points): 6 s on 4 vCPUs (AMD EPYC).", "Our DFT code, HSE06 single point (8 atoms, 54 k-points): 10 s on 16 vCPUs (AMD EPYC).", "Our DFT code, r²SCAN single point with band energies (8 atoms, 108 k-points, bands at 4 k-points): 5 s on 4 vCPUs (AMD EPYC).", "Our DFT code, r²SCAN DFPT Γ-point phonons, permittivity and Born charges with their ground state (8 atoms, 5×5×5 k-mesh, 5×5×5 k-mesh for the density and further k-points of its own for the field's response): 13 s on 16 vCPUs (AMD EPYC).", "pydefect, finite-size charge corrections, 52 runs: 1 to 3 s each on 4 vCPUs, summing to 2.0 min.", "Its runs, timed or not, include those on the perfect crystal, and the semilocal search for the defect's structures."]}}